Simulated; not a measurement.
{"formula": "Ba2SrF8", "space_group": "C2/m", "property": "electric field gradients and quadrupole couplings", "method": {"name": "r²SCAN", "program": "dft", "known_error": "In our tests on 74 crystals, none a known magnet or with a U, 83 quadrupole couplings lay typically 10% from the measured ones, but small ones can be far off, and in four salts with nearly degenerate d orbitals Fe's Mössbauer splittings were mostly 1.6 to 3 times too large."}, "notes": ["The gradients are for atoms at rest. Vzz is the tensor's principal value of largest size. A coupling is the size of eQVzz/h, for the isotope's tabulated quadrupole moment Q (Stone, IAEA, INDC(NDS)-0833, 2021). A site's number counts its element's sites in the structure's order.", "The gradients are those of the magnetic state, whose order, uneven filling of the orbitals or slight distortion can give a site a gradient or an asymmetry that the structure's symmetry forbids. Where it makes a site's atoms differ, the largest is given. An NQR line leaves out the hyperfine field of that order, which would split it.", "The remaining notes are on the crystal's structure and ground state.", "Where the moments lie on non-metals, the gap in r²SCAN can be far narrower than a hybrid functional's.", "r²SCAN can choose the wrong magnetic order, or give one to a crystal that really has none."], "caution": "Some of these results are doubtful; see the notes after them.", "structure": {"cell": {"a": 13.458, "b": 4.459, "c": 6.222, "beta": 112.68}, "sites": [["Ba", "4i", 0.3196, 0, 0.3222], ["Sr", "2a", 0, 0, 0], ["F", "4i", 0.1468, 0, 0.4189], ["F", "4i", 0.159, 0, 0.9004], ["F", "4i", 0.3553, 0, 0.8248], ["F", "4i", 0.4874, 0, 0.7543]], "relaxed_in": "r²SCAN", "starting_structure": "a calculated one from the Alexandria database"}, "values": {"sites": {"Ba": {"Vzz_1e21_V_per_m2": 8.39, "asymmetry": 0.25, "Vzz_axis": "along a", "isotope": "137Ba", "quadrupole_coupling_size_MHz": 47.9, "highest_NQR_line_MHz": 24.2}, "Sr": {"Vzz_1e21_V_per_m2": -4.63, "asymmetry": 0.84, "isotope": "87Sr", "quadrupole_coupling_size_MHz": 34.1, "highest_NQR_line_MHz": 5.36}, "F1": {"Vzz_1e21_V_per_m2": -1.45, "asymmetry": 0.66}, "F2": {"Vzz_1e21_V_per_m2": 1.23, "asymmetry": 0.04}, "F3": {"Vzz_1e21_V_per_m2": 29.9, "asymmetry": 0.0}, "F4": {"Vzz_1e21_V_per_m2": 20.7, "asymmetry": 0.04}}}, "ground_state": {"method": "r²SCAN", "program": "dft", "energy_above_hull_meV_per_atom": 33, "magnetic_order": "antiferromagnetic", "kind_of_order_is_decided_in_this_method": false}, "notes_on_the_results": {"notes": ["Where the asymmetry is near 1, Vzz's sign and axis say little.", "The remaining notes are on the crystal's structure and ground state.", "The crystal's relaxation began in space group Immm with 11 atoms in the primitive cell, and didn't keep that symmetry.", "The magnetic order is undecided, since the lowest states are too close to rank with confidence.", "The gap depends on the order: in r²SCAN and on the same k-points, another state, with a net moment of 2.0 μB per formula unit, has a gap that is 0.07 eV narrower."]}, "run_times": {"this_property": ["r²SCAN single point with electric field gradients (22 atoms, 288 k-points, spin-polarised): 46 s on 16 vCPUs (AMD EPYC)."]}}